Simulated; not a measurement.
{"formula": "Si2ON2", "space_group": "Cmc2_1", "property": "a dopant's or impurity's charge states, levels and formation energy", "of": {"defect": "V on Si's site"}, "series": ["Guests on Si's site in Si2ON2 (Cmc2_1)", "V on Si's site in different crystals"], "results": {"r²SCAN": {"method": {"name": "r²SCAN supercell at one k-point, searched from several starting structures in PBEsol, corrected for its size, and set against HSE06's band edges, with the energies of the states that are stable or nearly so from a larger supercell of 160 atoms", "program": "VASP 6.6.1 for the supercells and the alignment of the band edges, and our DFT code for the host's permittivities, gap in HSE06 and competing phases, with our own scripts for the search, the relaxations and the size correction", "known_error": "As it's run here, against 45 measured levels of 3d metals on a site (19 in Si or Ge), this method was 0.21 eV off on average, or 17% of the gap (101% at worst), and mostly too high, where guessing mid-gap is 24% off. Any that it didn't find in the gap (8) count as at its edge. That missed our pass mark, since it often mistook the change from one guest to another. As it's run here, 30 levels of 3d metals were 0.19 eV from measured ones on average, or 22% of their mean depth, and mostly too high. Any that it didn't find in the gap (1) count as at its edge. The tests of the method as it's run here weren't blind: the calculation, and our rules for which values count, were refined after results on those cases had been seen, though nothing was fitted to them. With earlier builds and no larger supercell, a blind test passed our mark on 28 levels of Ti to Cu, nearly all in tetrahedral semiconductors, whose depths were 0.18 eV from measured ones on average (21% of the mean depth), though both in gaps of over 3.5 eV were 0.8 eV too high. Formation energies were checked only for 8 interstitial 3d metals in Si, and were 0.43 eV (16%) from measured ones on average, and mostly too low.", "formation_energies": "They are VASP's, all lowered by 0.18 eV, which is our DFT code's difference from it on single points at a charge of 0, each with its own elements. That is because VASP's PAW files here are lighter."}, "values": {"host_band_gap_in_HSE06_eV": 6.62, "stable_charges": [1, 0, -1, -2, -3], "further_charges_may_be_stable": true, "transition_levels": [{"charges": "+1/0", "above_valence_band_eV": 2.08, "below_conduction_band_eV": 4.54}, {"charges": "0/-1", "above_valence_band_eV": 3.64, "below_conduction_band_eV": 2.97}, {"charges": "-1/-2", "above_valence_band_eV": 6.43, "below_conduction_band_eV": 0.18}, {"charges": "-2/-3", "above_valence_band_eV": 6.44, "below_conduction_band_eV": 0.18}], "formation_energy_with_fermi_level_at_valence_band_top_eV": {"+1": -0.27, "0": 1.81, "-1": 5.45, "-2": 11.88, "-3": 18.32}, "formation_energy_with_fermi_level_in_mid_gap_eV": 1.81, "growth_for_these_energies": {"favours_the_defect": "most", "chemical_potentials_from_elements_at_0_K_eV": {"V": -1.68, "Si": -1.69}, "in_equilibrium_with": ["N₂ gas at 1000 K and 1 bar", "solid VN from the Materials Project", "solid SiO₂ from the Materials Project"]}, "unpaired_electrons": {"+1": 0, "0": 1, "-1": 2, "-2": 3, "-3": 2}, "capture_of_a_carrier": {"charge_before": -1, "captures": "hole", "zero_phonon_line_eV": 3.64, "relaxation_energy_eV": 0.86, "mean_phonon_energy_meV": 105, "huang_rhys_factor": 8.2, "classical_barrier_to_nonradiative_capture_eV": 2.23, "emission_peak_if_radiative_eV": 2.78, "emission_width_at_300_K_eV": 0.72}}, "bader_charges": {"method": "Bader's partition of r²SCAN's density in our DFT code, on VASP's structures and spins, in units of e. They are usually much smaller than formal charges.", "by_the_cell's_charge": {"+1": {"guest": 2.14, "atom_that_it_replaces": 3.26, "nearest_neighbours": [{"element": "O", "count": 1, "mean_charge": -1.32, "in_the_perfect_crystal": -1.7}, {"element": "N", "count": 3, "mean_charge": -1.93, "in_the_perfect_crystal": -2.41}]}, "0": {"guest": 2.0, "atom_that_it_replaces": 3.26, "nearest_neighbours": [{"element": "O", "count": 1, "mean_charge": -1.41, "in_the_perfect_crystal": -1.7}, {"element": "N", "count": 3, "mean_charge": -2.09, "in_the_perfect_crystal": -2.41}]}, "−1": {"guest": 1.78, "atom_that_it_replaces": 3.26, "nearest_neighbours": [{"element": "O", "count": 1, "mean_charge": -1.51, "in_the_perfect_crystal": -1.7}, {"element": "N", "count": 3, "mean_charge": -2.23, "in_the_perfect_crystal": -2.41}]}, "−2": {"guest": 1.48, "atom_that_it_replaces": 3.26, "nearest_neighbours": [{"element": "O", "count": 1, "mean_charge": -1.6, "in_the_perfect_crystal": -1.7}, {"element": "N", "count": 3, "mean_charge": -2.3, "in_the_perfect_crystal": -2.41}]}, "−3": {"guest": 1.49, "atom_that_it_replaces": 3.26, "nearest_neighbours": [{"element": "O", "count": 1, "mean_charge": -1.41, "in_the_perfect_crystal": -1.7}, {"element": "N", "count": 3, "mean_charge": -2.31, "in_the_perfect_crystal": -2.41}]}}}, "second_code": {"method": "Our DFT code repeated the stable states in r²SCAN as single points on VASP's structures and spins, with its own PAW files and its own energies of the elements. It then searched each for a lower electronic state, with the spin free and the atoms held. The structures, the band edges, any change in a larger supercell and any hydrogen-like estimate are taken from the first calculation, so those aren't checked.", "levels_above_valence_band": {"(+1/0)": {"VASP_eV": 2.08, "dft_eV": 2.11, "difference_as_percent_of_the_gap": 0.5}, "(0/−1)": {"VASP_eV": 3.64, "dft_eV": 3.66, "difference_as_percent_of_the_gap": 0.2}, "(−1/−2)": {"VASP_eV": 6.43, "dft_eV": 6.44, "difference_as_percent_of_the_gap": 0.2}, "(−2/−3)": {"VASP_eV": 6.44, "dft_eV": 6.45, "difference_as_percent_of_the_gap": 0.2}}, "formation_energy_from_the_elements_in_mid_gap": {"VASP_eV": 2.0, "dft_eV": 1.82, "difference_as_percent": -9.1}, "search_by_charge": {"+1": "It found no state more than 0.05 eV lower.", "0": "It found no state more than 0.05 eV lower.", "−1": "It found no state more than 0.05 eV lower.", "−2": "It found no state more than 0.05 eV lower.", "−3": "It found no state more than 0.05 eV lower."}}, "g0w0": {"method": "Our DFT code ran G₀W₀ from r²SCAN, without spin–orbit coupling, on the host's own cell, with a k-mesh of 3×3×3, and on the defect's closed shells, with the supercell's 80 sites and one k-point. A closed shell's quasiparticle gives the level with the atoms held, and our own code corrects that for the cell's size, taking its charge as a point. VASP's energy of the relaxation that follows is added where an electron leaves, and subtracted where one arrives. A level that takes several electrons at once is the mean of its steps. These levels weren't converged in the cell's size or checked against measurements, and a d or f level can depend strongly on the functional from which G₀W₀ starts.", "host's_gap_eV": 7.62, "levels": {"(+1/0)": {"r²SCAN's_level_as_percent_of_HSE06's_gap": 31, "G₀W₀'s_level_above_its_valence_band_eV": 2.4, "as_percent_of_its_gap": 31, "steps": [{"from_charge": 1, "to_charge": 0, "G₀W₀'s_level_with_the_atoms_held_eV": 3.28, "r²SCAN's_relaxation_energy_eV": 0.87, "change_in_a_larger_supercell_eV": -0.01}]}}}}, "HSE06": {"method": {"name": "HSE06 supercell at one k-point, with the atoms relaxed from where r²SCAN left them after a search in PBEsol, and corrected for its size, with r²SCAN's changes of energy in a larger supercell of 160 atoms", "program": "Our DFT code, after the semilocal runs in VASP 6.6.1, with our own scripts for the search, the relaxations and the size correction", "known_error": "As it's run here, against 45 measured levels of 3d metals on a site (19 in Si or Ge), this method was 0.18 eV off on average, or 16% of the gap (101% at worst), where guessing mid-gap is 24% off. Any that it didn't find in the gap (7) count as at its edge. That missed our pass mark, since it often mistook the change from one guest to another. As it's run here, 30 levels of 3d metals were 0.18 eV from measured ones on average, or 21% of their mean depth. Any that it didn't find in the gap (5) count as at its edge. The tests of the method as it's run here weren't blind: the calculation, and our rules for which values count, were refined after results on those cases had been seen, though nothing was fitted to them."}, "values": {"host_band_gap_eV": 6.6, "stable_charges": [1, 0, -1, -2], "transition_levels": [{"charges": "+1/0", "above_valence_band_eV": 1.61, "below_conduction_band_eV": 4.99}, {"charges": "0/-1", "above_valence_band_eV": 3.29, "below_conduction_band_eV": 3.3}, {"charges": "-1/-2", "above_valence_band_eV": 6.27, "below_conduction_band_eV": 0.33}], "capture_of_a_carrier": {"charge_before": 0, "captures": "electron", "zero_phonon_line_eV": 3.3, "relaxation_energy_eV": 0.95, "mean_phonon_energy_meV": 114, "huang_rhys_factor": 8.4, "classical_barrier_to_nonradiative_capture_eV": 1.45, "emission_peak_if_radiative_eV": 2.35, "emission_width_at_300_K_eV": 0.78}, "further_charges_may_be_stable": true}}, "DD-RSH-CAM": {"method": {"name": "DD-RSH-CAM supercell at one k-point, with the atoms relaxed from where r²SCAN left them after a search in PBEsol, and corrected for its size, with r²SCAN's changes of energy in a larger supercell of 160 atoms", "program": "Our DFT code, after the semilocal runs in VASP 6.6.1, with our own scripts for the search, the relaxations and the size correction", "known_error": "As it's run here, against 42 measured levels of 3d metals on a site (19 in Si or Ge), this method was 0.23 eV off on average, or 19% of the gap (89% at worst), where guessing mid-gap is 24% off. Any that it didn't find in the gap (7) count as at its edge. That missed our pass mark, since it often mistook the change from one guest to another. It gave no value for 3 more. As it's run here, 27 levels of 3d metals were 0.44 eV from measured ones on average, or 51% of their mean depth. We count that as a miss. Any that it didn't find in the gap (7) count as at its edge. It gave no value for 3 more, which may be the harder ones. The tests of the method as it's run here weren't blind: the calculation, and our rules for which values count, were refined after results on those cases had been seen, though nothing was fitted to them."}, "values": {"host_band_gap_eV": 8.13, "stable_charges": [1, 0, -1, -2], "transition_levels": [{"charges": "+1/0", "above_valence_band_eV": 1.83, "below_conduction_band_eV": 6.3}, {"charges": "0/-1", "above_valence_band_eV": 3.63, "below_conduction_band_eV": 4.5}, {"charges": "-1/-2", "above_valence_band_eV": 7.24, "below_conduction_band_eV": 0.89}], "capture_of_a_carrier": {"charge_before": 0, "captures": "electron", "zero_phonon_line_eV": 4.5, "relaxation_energy_eV": 1.07, "mean_phonon_energy_meV": 119, "huang_rhys_factor": 9.0, "classical_barrier_to_nonradiative_capture_eV": 2.75, "emission_peak_if_radiative_eV": 3.43, "emission_width_at_300_K_eV": 0.85}, "further_charges_may_be_stable": true}}}, "agreement": "The functionals r²SCAN, HSE06 and DD-RSH-CAM agree that this defect can turn positive (a donor level) or negative (an acceptor level), but not on its charges: in r²SCAN it is stable at a charge of +1, 0, −1, −2 and −3; in HSE06 and DD-RSH-CAM at +1, 0, −1 and −2. A level counts here however deep it is, and needn't dope the crystal. Further charges may be stable in each. Of the levels that can be compared, (0/−1) differs most: r²SCAN, HSE06 and DD-RSH-CAM put it 55%, 50% and 45% of the way up their gaps, and differ by 10% of the gap. These results aren't independent: the hybrids start from r²SCAN's structures and spins, or from each other's, and try no other charge, and r²SCAN takes HSE06's band edges.", "formation_energy_from_the_elements_in_mid_gap": {"about": "The guest comes from its element at 0 K, and any atom that it replaces returns to its own, so no compound limits their chemical potentials. The Fermi level is in the middle of HSE06's gap, and each method has its own lowest charge there. The elements have r²SCAN's structures and magnetic orders in each method, but for weak moments and moves worth under 0.05 eV, and any change that r²SCAN found in a larger supercell is added in each. Unless it's noted otherwise, the r²SCAN and rev-vdW-DF2 values are VASP's, shifted by our DFT code's difference from it on single points in r²SCAN. The HSE06 value comes from the same code and supercells as its levels, with no dispersion forces. The rev-vdW-DF2 value comes from single points in VASP on r²SCAN's structures and spins, at each charge within 0.5 eV of the lowest in r²SCAN. HSE06's and rev-vdW-DF2's formation energies haven't been checked against measurements. The charge in mid-gap is 0 in r²SCAN, −1 in HSE06, 0 in rev-vdW-DF2. HSE06's value rests on elemental V, and a hybrid is poorly suited to a metal with partly filled d bands.", "r²SCAN": {"program": "VASP, shifted towards our DFT code", "charge": 0, "energy_eV": 1.82}, "HSE06": {"program": "our DFT code", "charge": -1, "energy_eV": 1.4, "by_charge_with_fermi_level_at_valence_band_top_eV": {"+1": -0.21, "0": 1.4, "−1": 4.69, "−2": 10.96}}, "rev-vdW-DF2": {"program": "VASP, shifted towards our DFT code", "charge": 0, "energy_eV": 1.97}, "agreement": {"on_the_sign": "they agree", "spread_eV": 0.57, "spread_as_percent_of_the_mean_size": 33}}, "explaining_quantities": {"about": "These are for the first supercell, and the charges that came out stable, except those whose energy is only an estimate. Each functional relaxes from the last one's structure, and stops once it's predicted to gain under 8 meV more (16 in r²SCAN, after its first step), so distances may be a few hundredths of an Å off its own minimum, or still the last one's. One k-point can split bonds that should be equal, by as much as 6% for a soft centre in a narrow gap, and so a splitting of that size doesn't show a real distortion. A guest's move off its site may be false too. Orbitals are Kohn–Sham ones at the supercell's one k-point, which misses the band edges, and count from that functional's own valence-band top with no correction for the cell's charge, so they aren't transition levels. The nearest atoms needn't all be bonded.", "host_band_edges_on_r²SCAN's_structure_with_the_mean_potentials_aligned": {"r²SCAN": {"valence_band_top_eV": 0.0, "conduction_band_bottom_eV": 5.63}, "HSE06": {"valence_band_top_eV": -0.72, "conduction_band_bottom_eV": 5.9}}, "host_static_permittivity_in_r²SCAN_principal_values": [5.4, 6.1, 6.5], "r²SCAN": {"moments_and_shares": "within VASP's atomic spheres", "nearest_atoms_of_the_replaced_atom_Å": {"O": [1.62], "N": [1.72, 1.72, 1.73]}, "by_charge": {"+1": {"no_atom_moved_in_this_functional": true, "nearest_atoms_Å": {"O": [1.72], "N": [1.77, 1.79, 1.79]}, "guest_off_its_site_Å": 0.04, "largest_move_of_a_host_atom_Å": 0.11, "the_cell's_moment_μB": 0, "highest_filled_orbital": {"eV": -0.19, "percent_on_the_guest": 0}, "lowest_empty_orbital": {"eV": 1.81, "percent_on_the_guest": 81}}, "0": {"nearest_atoms_Å": {"O": [1.77], "N": [1.86, 1.86, 1.86]}, "guest_off_its_site_Å": 0.1, "largest_move_of_a_host_atom_Å": 0.29, "the_cell's_moment_μB": 1, "moment_on_the_guest_μB": 0.96, "highest_filled_orbital": {"eV": 1.67, "percent_on_the_guest": 82}, "lowest_empty_orbital": {"eV": 2.65, "percent_on_the_guest": 83}}, "-1": {"nearest_atoms_Å": {"O": [1.83], "N": [1.93, 1.93, 1.96]}, "guest_off_its_site_Å": 0.18, "largest_move_of_a_host_atom_Å": 0.44, "the_cell's_moment_μB": 2, "moment_on_the_guest_μB": 1.8, "highest_filled_orbital": {"eV": 2.85, "percent_on_the_guest": 85}, "lowest_empty_orbital": {"eV": 5.0, "percent_on_the_guest": 83}}, "-2": {"nearest_atoms_Å": {"O": [1.89], "N": [1.98, 2.02, 2.07]}, "guest_off_its_site_Å": 0.36, "largest_move_of_a_host_atom_Å": 0.82, "the_cell's_moment_μB": 3, "moment_on_the_guest_μB": 2.26, "highest_filled_orbital": {"eV": 4.23, "percent_on_the_guest": 72}, "lowest_empty_orbital": {"eV": 5.33, "percent_on_the_guest": 86}}, "-3": {"nearest_atoms_Å": {"O": [1.83], "N": [2.05, 2.07, 2.12]}, "guest_off_its_site_Å": 0.55, "largest_move_of_a_host_atom_Å": 1.31, "the_cell's_moment_μB": 2, "moment_on_the_guest_μB": 1.78, "highest_filled_orbital": {"eV": 3.9, "percent_on_the_guest": 79}, "lowest_empty_orbital": {"eV": 5.04, "percent_on_the_guest": 87}}}}, "HSE06": {"moments_and_shares": "Hirshfeld's and Voronoi's, in our DFT code", "nearest_atoms_of_the_replaced_atom_Å": {"O": [1.62], "N": [1.72, 1.72, 1.73]}, "by_charge": {"+1": {"nearest_atoms_Å": {"O": [1.71], "N": [1.75, 1.77, 1.77]}, "guest_off_its_site_Å": 0.03, "largest_move_of_a_host_atom_Å": 0.1, "the_cell's_moment_μB": 0, "highest_filled_orbital": {"eV": -0.21, "percent_on_the_guest": 0}, "lowest_empty_orbital": {"eV": 3.06, "percent_on_the_guest": 68}}, "0": {"nearest_atoms_Å": {"O": [1.75], "N": [1.84, 1.84, 1.85]}, "guest_off_its_site_Å": 0.1, "largest_move_of_a_host_atom_Å": 0.26, "the_cell's_moment_μB": 1, "moment_on_the_guest_μB": 0.91, "highest_filled_orbital": {"eV": 0.93, "percent_on_the_guest": 60}, "lowest_empty_orbital": {"eV": 4.02, "percent_on_the_guest": 69}}, "-1": {"nearest_atoms_Å": {"O": [1.8], "N": [1.91, 1.92, 1.94]}, "guest_off_its_site_Å": 0.18, "largest_move_of_a_host_atom_Å": 0.42, "the_cell's_moment_μB": 2, "moment_on_the_guest_μB": 1.75, "highest_filled_orbital": {"eV": 2.25, "percent_on_the_guest": 66}, "lowest_empty_orbital": {"eV": 6.37, "percent_on_the_guest": 61}}, "-2": {"nearest_atoms_Å": {"O": [1.91], "N": [2.03, 2.04, 2.05]}, "guest_off_its_site_Å": 0.29, "largest_move_of_a_host_atom_Å": 0.67, "the_cell's_moment_μB": 3, "moment_on_the_guest_μB": 2.54, "highest_filled_orbital": {"eV": 4.61, "percent_on_the_guest": 71}, "lowest_empty_orbital": {"eV": 7.11, "percent_on_the_guest": 10}}}}, "DD-RSH-CAM": {"moments_and_shares": "Hirshfeld's and Voronoi's, in our DFT code", "nearest_atoms_of_the_replaced_atom_Å": {"O": [1.61], "N": [1.72, 1.72, 1.73]}, "by_charge": {"+1": {"nearest_atoms_Å": {"O": [1.7], "N": [1.74, 1.76, 1.76]}, "guest_off_its_site_Å": 0.03, "largest_move_of_a_host_atom_Å": 0.1, "the_cell's_moment_μB": 0, "highest_filled_orbital": {"eV": -0.22, "percent_on_the_guest": 0}, "lowest_empty_orbital": {"eV": 5.06, "percent_on_the_guest": 68}}, "0": {"nearest_atoms_Å": {"O": [1.74], "N": [1.83, 1.83, 1.84]}, "guest_off_its_site_Å": 0.09, "largest_move_of_a_host_atom_Å": 0.26, "the_cell's_moment_μB": 1, "moment_on_the_guest_μB": 0.94, "highest_filled_orbital": {"eV": 0.04, "percent_on_the_guest": 19}, "lowest_empty_orbital": {"eV": 6.04, "percent_on_the_guest": 69}}, "-1": {"nearest_atoms_Å": {"O": [1.8], "N": [1.91, 1.92, 1.94]}, "guest_off_its_site_Å": 0.17, "largest_move_of_a_host_atom_Å": 0.43, "the_cell's_moment_μB": 2, "moment_on_the_guest_μB": 1.79, "highest_filled_orbital": {"eV": 1.17, "percent_on_the_guest": 44}, "lowest_empty_orbital": {"eV": 8.54, "percent_on_the_guest": 54}}, "-2": {"nearest_atoms_Å": {"O": [1.92], "N": [2.05, 2.05, 2.06]}, "guest_off_its_site_Å": 0.32, "largest_move_of_a_host_atom_Å": 0.71, "the_cell's_moment_μB": 3, "moment_on_the_guest_μB": 2.62, "highest_filled_orbital": {"eV": 3.93, "percent_on_the_guest": 70}, "lowest_empty_orbital": {"eV": 8.71, "percent_on_the_guest": 3}}}}}, "structure": {"host": {"relaxed_in": "r²SCAN", "relaxed_by": "our DFT code", "cell": {"a": 8.885, "b": 5.501, "c": 4.856}, "sites": [["Si", "8b", 0.1768, 0.1507, 0], ["O", "4a", 0, 0.2111, 0.0515], ["N", "8b", 0.2182, 0.1241, 0.6551]], "starting_structure": "a measured one from the Crystallography Open Database"}, "defect_in_r²SCAN": {"supercell_vectors_Å": [[8.885, -5.501, 0.0], [-8.885, -5.501, 0.0], [0.0, -5.501, -9.712]], "the_16_nearest_atoms_from_the_guest_by_charge_Å": {"+1": [["O", -1.67, 0.34, 0.28], ["N", 0.41, -0.2, -1.71], ["N", 0.39, -1.56, 0.79], ["N", 1.0, 1.25, 0.81], ["Si", 1.34, 1.09, -2.45], ["Si", -0.02, -1.74, -2.45], ["Si", 0.0, -1.69, 2.48], ["Si", 1.34, 1.07, 2.5], ["Si", 1.32, 2.77, 0.0], ["Si", 1.32, -2.82, 0.0], ["N", 0.91, 2.56, -1.65], ["N", 0.38, -0.17, 3.2], ["Si", -3.26, -0.03, 0.02], ["O", -1.58, -1.98, -2.14], ["N", 0.9, -2.95, -1.66], ["O", 2.89, 0.73, -2.15]], "0": [["O", -1.69, 0.48, 0.22], ["N", 0.43, -0.24, -1.79], ["N", 1.16, 1.22, 0.78], ["N", 0.42, -1.65, 0.76], ["Si", 0.06, -1.74, 2.42], ["Si", 1.37, 1.02, -2.47], ["Si", 1.42, 1.03, 2.45], ["Si", 0.05, -1.76, -2.47], ["Si", 1.42, 2.71, -0.02], ["Si", 1.36, -2.85, -0.03], ["N", 0.99, 2.52, -1.69], ["N", 0.45, -0.22, 3.16], ["Si", -3.2, -0.05, -0.02], ["O", -1.53, -2.06, -2.2], ["N", 0.96, -2.99, -1.7], ["O", -1.52, -2.03, 2.68]], "-1": [["O", -1.71, 0.54, 0.36], ["N", 1.3, 1.19, 0.79], ["N", 0.53, -0.29, -1.84], ["N", 0.4, -1.76, 0.77], ["Si", 0.12, -1.78, 2.41], ["Si", 1.44, 0.96, -2.46], ["Si", 1.5, 0.97, 2.43], ["Si", 0.13, -1.79, -2.47], ["Si", 1.5, 2.66, -0.01], ["Si", -3.15, -0.05, 0.02], ["N", 1.06, 2.47, -1.68], ["Si", 1.36, -2.88, -0.01], ["N", 0.54, -0.27, 3.16], ["O", -1.45, -2.09, -2.21], ["N", 1.02, -3.05, -1.7], ["O", -1.46, -2.05, 2.76]], "-2": [["O", -1.54, 0.96, 0.52], ["N", 0.71, -0.27, -1.83], ["N", 0.57, -1.77, 0.8], ["N", 1.5, 1.19, 0.8], ["Si", -2.77, 0.04, 0.05], ["Si", 0.33, -1.76, 2.43], ["Si", 0.34, -1.77, -2.44], ["Si", 1.64, 0.97, -2.42], ["Si", 1.71, 0.99, 2.42], ["Si", 1.71, 2.65, 0.03], ["Si", 1.57, -2.85, 0.02], ["N", 1.28, 2.5, -1.66], ["N", 0.78, -0.26, 3.19], ["O", -1.24, -2.16, -2.32], ["N", -3.14, -0.19, -1.65], ["N", -3.12, -1.53, 0.8]], "-3": [["O", -1.3, 1.26, -0.25], ["N", 0.82, -0.43, -1.83], ["N", 1.62, 1.04, 0.76], ["N", 0.76, -1.85, 0.72], ["Si", -2.35, -0.12, -0.02], ["Si", 0.45, -1.9, 2.34], ["Si", 1.81, 2.49, -0.04], ["Si", 1.82, 0.83, 2.38], ["Si", 1.74, 0.8, -2.45], ["Si", 0.47, -1.91, -2.46], ["N", 1.39, 2.34, -1.72], ["N", 0.87, -0.41, 3.15], ["Si", 1.72, -2.98, -0.02], ["N", -3.01, -0.41, -1.71], ["O", -1.1, -2.35, -2.33], ["N", -3.09, -1.77, 0.76]]}}}, "notes": {"on all the methods": ["Charges from +1 to −3 were calculated, in a supercell of 80 atoms whose images lie 10.4 Å apart. There, at one mean-value k-point, away from Γ, VASP relaxed 78 defect structures with PBEsol, and then, with r²SCAN, the best at each charge that the defect held. A relaxation stops, often at its first step in the second functional, once it is predicted to gain under 4 meV more in the first or 8 meV in the second (16 after its first step), and that gain is counted. One that runs out of steps may have up to 50 meV left. The size correction (after Kumagai and Oba) uses a static permittivity of 5.4 to 6.5 by axis. Of the structures in PBEsol, 36 began from random distortions, at charges of +1, 0, −1, −2 and −3. Where PBEsol left other forms near the best there, the lowest few were relaxed in r²SCAN too. Last, two in PBEsol began from the best structure of a nearby charge. That stage found no clearly lower state that is counted. Since the first supercell's size can decide between close structures, one more of them, at a charge of −2, was relaxed in r²SCAN in a larger one too. No clearly lower state came of that. Afterwards the best structure was relaxed again in r²SCAN with another net moment: 2 μB at −3. Such starting structures were picked by the spins that a hybrid or a second code had found in a first pass, by close d orbitals, or by the next charge's new spin. That gave a lower state, in the first supercell by 0.46 eV at −3 (from 4 to 2 μB).", "Only the nearest neighbours are listed, so longer bonds may be left out.", "Every value leaves out spin–orbit coupling, which in r²SCAN hardly changes the host's gap.", "The host was relaxed with its symmetry kept. On a coarser k-mesh that both codes took, VASP's gap with the supercell's PAW files differs from our DFT code's in HSE06 by +0.005 eV (+0.1%), and in DD-RSH-CAM by +0.015 eV (+0.2%).", "DD-RSH-CAM's share of exact exchange comes from the electronic permittivity in r²SCAN, and wasn't made self-consistent. Fitted to the screening in the random-phase approximation on r²SCAN's bands, its inverse range is 1.41 Å⁻¹.", "The search can still miss a lower structure. In 91 settled defects of a random sample, twelve further random starting structures at each charge that they held lowered the least energy at some Fermi level by over 0.1 eV in 11, in r²SCAN's first supercell. The median of those falls was 0.4 eV (17% of the gap), and the largest 1.9 eV. Counting unstable charges too, 27 of 424 states fell by over 0.1 eV. This record's values include no such further random structures.", "To scale any error here, 0.1 eV is 1.5% of this crystal's gap in HSE06. The tests and other runs of ours that the methods' notes cite mostly used earlier builds of the programs."], "on r²SCAN": ["Aligned by the mean electrostatic potential, HSE06's valence-band top lies 0.72 eV below r²SCAN's, and its conduction-band bottom 0.27 eV above r²SCAN's, whose gap is 5.63 eV with the supercell's settings. Unless it is said below, a deep level stays put while those edges move, so its depth changes by that edge's shift.", "With r²SCAN, VASP also relaxed the states that are stable or nearly so in a larger supercell, of 160 atoms whose images lie 13.2 Å apart, and corrected them likewise. That changed their energies by −0.02 eV at +1, −0.03 eV at 0, −0.08 eV at −1, −0.13 eV at −2 and −0.18 eV at −3. The results include those changes, while the structures and the relaxation that follows a capture are the first cell's. Any other charge takes the change of the nearest one that was repeated. Counting from the valence-band top, the first cell alone gave (+1/0) at 2.09 eV; (0/−1) at 3.69 eV; (−1/−2) at 6.48 eV; (−2/−3) at 6.49 eV.", "At a charge of +1, it has 1 O at 1.72 Å and 3 N at 1.78 Å, where Si had 1 O at 1.62 Å and 3 N at 1.72 Å. At a charge of 0, with one unpaired electron and 91% of the atoms' spin on one V, it has 1 O at 1.77 Å and 3 N at 1.86 Å, where Si had 1 O at 1.62 Å and 3 N at 1.72 Å. At a charge of −1, with two unpaired electrons and 96% of the atoms' spin on one V, it has 1 O at 1.83 Å and 3 N at 1.93 to 1.96 Å, where Si had 1 O at 1.62 Å and 3 N at 1.72 Å. At a charge of −2, with three unpaired electrons and 93% of the atoms' spin on one V, it has 1 O at 1.89 Å and 3 N at 1.98 to 2.07 Å, where Si had 1 O at 1.62 Å and 3 N at 1.72 Å, and lies 0.4 Å off the site, and one O atom has moved 0.8 Å away from the defect's site. At a charge of −3, with two unpaired electrons and 90% of the atoms' spin on one V, it has 1 O at 1.83 Å and 3 N at 2.05 to 2.12 Å, where Si had 1 O at 1.62 Å and 3 N at 1.72 Å, and lies 0.5 Å off the site, and one O atom has moved 1.3 Å off its site.", "At a charge of −1 the defect can capture a hole from the valence-band top, which frees 3.64 eV. The atoms then move, by 1.5 amu^½ Å in mass-weighted distance, and give 0.86 eV to phonons, so the emission peaks at 2.78 eV. Of that relaxation, 0.29 eV is the correction for the cell's size, mostly for the ions' polarisation beyond it. The motion and its forces are only those within the cell. By the forces that set off that motion, the phonons' mean energy is 105 meV, and so the Huang–Rhys factor is 8.2. That makes the band 0.71 eV wide at half its height in the cold, and 0.72 eV at 300 K. The two states' parabolas cross 2.2 eV up, which is the classical barrier to capture without light. Any error in HSE06's gap passes into these energies. Stiff modes rule the phonons' mean energy, so the Huang–Rhys factor is a lower bound. This isn't the light of a transition within V's own d or f shells, which wasn't calculated. The hole is taken from its band's edge, though by this method it first traps itself in this crystal, by 0.26 eV, which would lower the zero-phonon line by as much. In our tests of an earlier version of this method in GaN, emission peaks were 0.15 to 0.9 eV too low, or 4 to 26% of its gap.", "Where V has a partly filled d or f shell, its levels are less sure, since r²SCAN misplaces such a shell. That near the conduction-band bottom, and at so high a charge, (−1/−2) and (−2/−3) may not lie in the gap at all, given the error of the correction for the cell's size. The search stops at a charge of −3, though the defect may have room for more electrons. So a level may be missing, and the formation energy too high where the Fermi level is high.", "N₂ and O₂ are taken as no richer than at 1000 K and 1 bar, and all else is at 0 K. With the Fermi level less than 0.27 eV above the valence-band top, or less than 1.17 eV below the conduction-band bottom, its energy is below zero, so it would form until it had pushed the Fermi level back.", "The size correction reaches 3.0 eV in the first supercell, so the energy at a charge of −3 is less sure. The level (−1/−2) lies inside r²SCAN's own conduction band, and would leave the gap if it moved with that edge to HSE06's. The level (−2/−3) lies inside r²SCAN's own conduction band, and would leave the gap if it moved with that edge to HSE06's. By this method, the last electron at a charge of −2 and −3 is bound hardly more deeply, if at all, than one that traps itself in the perfect crystal, which gains perhaps 0.17 eV with its self-interaction avoided. So it may belong or pass to the host, and those charges may not be stable. The charge −2 is stable by only 0.01 eV, which is within this method's error, so it may not be stable at all. HSE06 often makes so wide a gap too narrow, by a few tenths of an eV or, in the widest, by over 2 eV, so levels may lie further from one edge or both than is given, and one just inside the true gap may be missed. The edges' error also passes into the formation energies of charged states, and of those with a shallow or localised carrier.", "The chemical potentials rest on energies at 0 K in r²SCAN, by our DFT code, of the elements, the host and any competing phases, each relaxed within its symmetry and searched for lower magnetic states in small cells. Those phases were picked from lists of known and predicted crystals by earlier calculations and learned potentials' estimates, so one may have been missed. Unmeasured cells that seem to be only the host with a little of the guest weren't counted."], "on HSE06": ["Our DFT code then relaxed the perfect cell and eight of the defect's structures in HSE06, on the same lattice. The perfect cell's atoms hardly moved. The valence-band top and the gap of 6.60 eV are HSE06's by our DFT code for the crystal's own cell, whose atoms were relaxed likewise, but on a k-mesh and with its symmetry kept. That narrowed the gap by 0.02 eV.", "At each structure's end our DFT code searched for a lower electronic state, with the net spin free. The atoms were held in that search, so it can miss a state that is lower only once they have moved. For the states that count it found none more than 0.03 eV lower.", "With r²SCAN, VASP also relaxed the states that are stable or nearly so in a larger supercell, of 160 atoms whose images lie 13.2 Å apart, and corrected them likewise. That changed their energies by −0.02 eV at +1, −0.03 eV at 0, −0.08 eV at −1, −0.13 eV at −2 and −0.18 eV at −3. HSE06 wasn't run in that cell, and its energies at those charges are given the same changes. Any other charge takes the change of the nearest one that was repeated.", "As the Fermi level rises through the gap, the defect's charge goes from +1 to 0, then −1, then −2. (+1/0) lies 1.61 eV above the valence-band top and 4.99 eV below the conduction-band bottom. (0/−1) lies 3.29 eV above the valence-band top and 3.30 eV below the conduction-band bottom. (−1/−2) lies 6.27 eV above the valence-band top and 0.33 eV below the conduction-band bottom.", "Counting from the valence-band top, the study from r²SCAN's energies, in HSE06's gap of 6.62 eV on r²SCAN's structure, has (+1/0) at 2.08 eV; (0/−1) at 3.64 eV; (−1/−2) at 6.43 eV; (−2/−3) at 6.44 eV.", "At a charge of +1, it has 1 O at 1.71 Å and 3 N at 1.76 Å, where Si had 1 O at 1.62 Å and 3 N at 1.72 Å. At a charge of 0, with one unpaired electron and 91% of the atoms' spin on one V, it has 1 O at 1.75 Å and 3 N at 1.84 Å, where Si had 1 O at 1.62 Å and 3 N at 1.72 Å. At a charge of −1, with two unpaired electrons and 88% of the atoms' spin on one V, it has 1 O at 1.80 Å and 3 N at 1.91 to 1.94 Å, where Si had 1 O at 1.62 Å and 3 N at 1.72 Å. At a charge of −2, with three unpaired electrons and 85% of the atoms' spin on one V, it has 1 O at 1.91 Å and 3 N at 2.04 Å, where Si had 1 O at 1.62 Å and 3 N at 1.72 Å, and lies 0.3 Å off the site.", "The defect's own relaxation in HSE06 gained 0.02 eV at +1, 0.03 eV at 0, 0.02 eV at −1, 0.23 eV at −2 and 0.03 eV at −3.", "At a charge of 0 the defect can capture an electron from the conduction-band bottom, which frees 3.30 eV. The atoms then move, by 1.6 amu^½ Å in mass-weighted distance, and give 0.95 eV to phonons, so the emission peaks at 2.35 eV. Of that relaxation, 0.30 eV is the correction for the cell's size, mostly for the ions' polarisation beyond it. The motion and its forces are only those within the cell. By the forces that set off that motion, the phonons' mean energy is 114 meV, and so the Huang–Rhys factor is 8.4. That makes the band 0.77 eV wide at half its height in the cold, and 0.78 eV at 300 K. The two states' parabolas cross 1.5 eV up, which is the classical barrier to capture without light. Any error in HSE06's gap passes into these energies. Stiff modes rule the phonons' mean energy, so the Huang–Rhys factor is a lower bound. This isn't the light of a transition within V's own d or f shells, which wasn't calculated. This hybrid's light, as it's calculated here, wasn't checked against measurement.", "Where V has a partly filled d or f shell, its levels are less sure, since its starting structures and spins come from semilocal functionals, and a hybrid too can misplace such a shell.", "In the study in r²SCAN, the last electron at a charge of −2 is bound hardly more deeply, if at all, than one that traps itself in the perfect crystal, which gains perhaps 0.17 eV with its self-interaction avoided. So it may belong or pass to the host, and that charge may not be stable. HSE06 often makes so wide a gap too narrow, by a few tenths of an eV or, in the widest, by over 2 eV, so levels may lie further from one edge or both than is given, and one just inside the true gap may be missed.", "The search was cut short on the side of more negative charges, so one that isn't counted may be stable near the conduction band."], "on DD-RSH-CAM": ["Our DFT code then relaxed the perfect cell and eight of the defect's structures in DD-RSH-CAM, on the same lattice. The perfect cell's atoms moved by up to 0.09 Å, which gained 0.27 eV, and the defect's structures were given the same moves beforehand. The valence-band top and the gap of 8.13 eV are DD-RSH-CAM's by our DFT code for the crystal's own cell, whose atoms were relaxed likewise, but on a k-mesh and with its symmetry kept. That narrowed the gap by 0.09 eV. DD-RSH-CAM's share of exact exchange falls from 100% at short range to 31% at long range, which is the inverse of the crystal's electronic permittivity, and is half way between at 0.3 Å.", "At each structure's end our DFT code searched for a lower electronic state, with the net spin free. The atoms were held in that search, so it can miss a state that is lower only once they have moved. For the states that count it found none more than 0.03 eV lower.", "With r²SCAN, VASP also relaxed the states that are stable or nearly so in a larger supercell, of 160 atoms whose images lie 13.2 Å apart, and corrected them likewise. That changed their energies by −0.02 eV at +1, −0.03 eV at 0, −0.08 eV at −1, −0.13 eV at −2 and −0.18 eV at −3. DD-RSH-CAM wasn't run in that cell, and its energies at those charges are given the same changes. Any other charge takes the change of the nearest one that was repeated.", "As the Fermi level rises through the gap, the defect's charge goes from +1 to 0, then −1, then −2. (+1/0) lies 1.83 eV above the valence-band top and 6.30 eV below the conduction-band bottom. (0/−1) lies 3.63 eV above the valence-band top and 4.50 eV below the conduction-band bottom. (−1/−2) lies 7.24 eV above the valence-band top and 0.89 eV below the conduction-band bottom.", "Counting from the valence-band top, the study from r²SCAN's energies, in HSE06's gap of 6.6 eV, has (+1/0) at 2.08 eV; (0/−1) at 3.64 eV; (−1/−2) at 6.43 eV; (−2/−3) at 6.44 eV. That puts (+1/0) 4.54 eV, (0/−1) 2.98 eV, (−1/−2) 0.18 eV and (−2/−3) 0.18 eV below HSE06's conduction-band bottom.", "At a charge of +1, it has 1 O at 1.70 Å and 3 N at 1.76 Å, where Si had 1 O at 1.61 Å and 3 N at 1.72 Å. At a charge of 0, with one unpaired electron and 94% of the atoms' spin on one V, it has 1 O at 1.74 Å and 3 N at 1.83 Å, where Si had 1 O at 1.61 Å and 3 N at 1.72 Å. At a charge of −1, with two unpaired electrons and 90% of the atoms' spin on one V, it has 1 O at 1.80 Å and 3 N at 1.91 to 1.94 Å, where Si had 1 O at 1.61 Å and 3 N at 1.72 Å. At a charge of −2, with three unpaired electrons and 87% of the atoms' spin on one V, it has 1 O at 1.92 Å and 3 N at 2.05 Å, where Si had 1 O at 1.61 Å and 3 N at 1.72 Å, and lies 0.3 Å off the site, and one O atom has moved 0.7 Å away from the defect's site.", "The defect's own relaxation in DD-RSH-CAM gained 0.04 eV at +1, 0.03 eV at 0, 0.02 eV at −1, 0.60 eV at −2 and 0.07 eV at −3.", "At a charge of 0 the defect can capture an electron from the conduction-band bottom, which frees 4.50 eV. The atoms then move, by 1.6 amu^½ Å in mass-weighted distance, and give 1.07 eV to phonons, so the emission peaks at 3.43 eV. Of that relaxation, 0.31 eV is the correction for the cell's size, mostly for the ions' polarisation beyond it. The motion and its forces are only those within the cell. By the forces that set off that motion, the phonons' mean energy is 119 meV, and so the Huang–Rhys factor is 9.0. That makes the band 0.84 eV wide at half its height in the cold, and 0.85 eV at 300 K. The two states' parabolas cross 2.8 eV up, which is the classical barrier to capture without light. Any error in DD-RSH-CAM's gap passes into these energies. Stiff modes rule the phonons' mean energy, so the Huang–Rhys factor is a lower bound. This isn't the light of a transition within V's own d or f shells, which wasn't calculated. This hybrid's light, as it's calculated here, wasn't checked against measurement.", "Where V has a partly filled d or f shell, its levels are less sure, since its starting structures and spins come from semilocal functionals, and a hybrid too can misplace such a shell.", "In the study in r²SCAN, the last electron at a charge of −2 is bound hardly more deeply, if at all, than one that traps itself in the perfect crystal, which gains perhaps 0.17 eV with its self-interaction avoided. So it may belong or pass to the host, and that charge may not be stable. In our tests on oxides of Zn, Cd or main-group metals, DD-RSH-CAM's gap was usually wider than the measured one, in nine of them by 0.7 eV on average. So this gap may be too wide, and levels may lie nearer one edge or both than is given.", "The search was cut short on the side of more negative charges, so one that isn't counted may be stable near the conduction band."]}, "run_times": ["HSE06 single point, with a search for lower states, in our DFT code, 2 runs (80 atoms): 199 to 238 s each on 8 vCPUs (AMD EPYC).", "HSE06 relaxation, with a search for lower states, in our DFT code, 2 runs (80 atoms): 94 to 702 s each on 8 vCPUs (AMD EPYC).", "HSE06 band edges of the host in our DFT code (10 atoms): 11 s on 16 vCPUs (AMD EPYC).", "HSE06 relaxation of the host's own cell in our DFT code (10 atoms): 100 s on 8 vCPUs (Intel Xeon).", "HSE06 band edges of the host in our DFT code (10 atoms): 27 s on 8 vCPUs (Intel Xeon).", "HSE06 relaxation, with a search for lower states, in our DFT code, 7 runs (80 atoms): 13 to 40 s each on one H200.", "DD-RSH-CAM single point, with a search for lower states, in our DFT code, 2 runs (80 atoms): 254 to 1,237 s each on 8 vCPUs (AMD EPYC, Intel Xeon).", "DD-RSH-CAM relaxation, with a search for lower states, in our DFT code, 2 runs (80 atoms): 207 to 1,735 s each on 8 vCPUs (AMD EPYC).", "DD-RSH-CAM band edges of the host in our DFT code (10 atoms): 16 s on 16 vCPUs (AMD EPYC).", "DD-RSH-CAM relaxation of the host's own cell in our DFT code (10 atoms): 52 s on 8 vCPUs (AMD EPYC).", "DD-RSH-CAM band edges of the host in our DFT code (10 atoms): 79 s on 8 vCPUs (Intel Xeon).", "DD-RSH-CAM relaxation, with a search for lower states, in our DFT code, 7 runs (80 atoms): 23 to 59 s each on one H200.", "HSE06 single point of a reference in our DFT code, 2 runs (1 to 2 atoms): 11 to 21 s each on 8 vCPUs (AMD EPYC).", "r²SCAN single point, with a search for lower states, in our DFT code, 6 runs (80 atoms): 33 to 103 s each on 8 vCPUs (AMD EPYC).", "r²SCAN single point of a reference in our DFT code, 2 runs (1 to 2 atoms): 3 s each on 8 vCPUs (AMD EPYC).", "G₀W₀ of the host in our DFT code (10 atoms): 10 s on 16 vCPUs (AMD EPYC).", "G₀W₀ of a doped supercell in our DFT code (80 atoms): 99 s on 16 vCPUs (Intel Xeon)."]}